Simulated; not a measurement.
{"formula": "NiO2F", "space_group": "P-1", "property": "band gap", "method": {"name": "HSE06, without phonons or spin–orbit coupling", "program": "dft", "known_error": "In our tests HSE06 and r²SCAN disagreed on which magnets are half-metals, as on Co₂MnSi and Co₂FeSi, and we have no test of one spin's gap against measurement."}, "notes": ["HSE06 exaggerates a metal's splitting of the spins, and can make a half-metal of one that really has no such gap, or no moments.", "The calculation keeps the crystal's symmetry, so it could miss a gap that needs orbitals or charges to order, or atoms to pair.", "The remaining notes are on the crystal's structure and ground state.", "r²SCAN+U+rVV10 can choose the wrong magnetic order, or give one to a crystal that really has none.", "With a U, an order of the d orbitals can distort a crystal far more than it really does."], "caution": "The crystal's structure or ground state is in some doubt; see the notes after the results.", "structure": {"cell": {"a": 3.851, "b": 5.807, "c": 8.383, "alpha": 79.87, "beta": 82.97, "gamma": 90}, "sites": [["Ni", "2i", 0.2759, 0.6482, 0.9021], ["Ni", "2i", 0.2773, 0.1527, 0.8977], ["O", "2i", 0.1346, 0.2585, 0.4656], ["O", "2i", 0.138, 0.7629, 0.4486], ["O", "2i", 0.2346, 0.3752, 0.0583], ["O", "2i", 0.2347, 0.8465, 0.0572], ["F", "2i", 0.3159, 0.9199, 0.7493], ["F", "2i", 0.3166, 0.4551, 0.7476]], "relaxed_in": "r²SCAN+U+rVV10 (U = 2.4 eV on Ni)", "starting_structure": "a calculated one from the Alexandria database"}, "values": {"band_gap_eV": 0.0, "gap_of_one_spin_eV": 3.58, "sizes_of_the_largest_moments_within_atomic_spheres_μB": {"Ni": 1.47, "O": 0.53}}, "ground_state": {"method": "r²SCAN+U+rVV10", "program": "dft", "energy_above_hull_meV_per_atom": 151, "band_gap_eV": 0.0, "magnetic_order": "ferromagnetic"}, "notes_on_the_results": {"notes": ["It is a half-metal in HSE06: the minority spin has a gap of 3.58 eV, with the Fermi level about 1.6 eV above the gap's lower edge.", "In r²SCAN+U+rVV10 it is a half-metal too.", "The remaining notes are on the crystal's structure and ground state.", "The crystal's relaxation began in space group P-1 with 8 atoms in the primitive cell, and didn't keep that symmetry.", "Another structure of this formula, one from Alexandria in space group Pmn2_1, lies 36 meV per atom below the crystal.", "The crystal's O₂ or O₃ groups have unpaired electrons, which r²SCAN+U+rVV10 spreads into a band. The superoxides of K, Rb and Cs are really insulators (Kováčik et al., 2012, arXiv:1206.1423), and this crystal may well be one too."]}, "run_times": {"this_property": ["HSE06 single point with band energies, 2 runs (16 atoms, 96 k-points, bands at 14 k-points, spin-polarised): 88 s to 2.5 min each on 16 vCPUs.", "PBEsol+U single point, 6 runs (16 atoms, 18 k-points, spin-polarised): 12 to 20 s each on 4 vCPUs (Intel Xeon), summing to 95 s.", "PBEsol+U search for the lowest filling of the orbitals (16 atoms, 18 k-points, spin-polarised, light settings): 4.4 min on 4 vCPUs (Intel Xeon).", "Together these used 88 vCPU-minutes."]}}